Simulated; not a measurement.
{"material": "amorphous In₅₂Sn₄₈ oxide", "nominal_atomic_percent": {"In": 18.98, "O": 63.5, "Sn": 17.52}, "how_its_cells_were_made": "The learned potential PET-MAD-S 1.6 cooled 6 melts of about 100 atoms (starting temperature 3300 to 3900 K) at 74 to 87 K/ps, with its pressure corrected to DFT's, to 45% of their starting temperature, and then to 300 K in a few ps. VASP, in r²SCAN+rVV10 without spin, then relaxed each glass's atoms and volume at 0 K. Springs kept the hot anions from pairing. So fast a quench leaves more disorder than a real glass has, and the composition may really crystallise or unmix.", "cell": "Number 1 of 6. One cell's values scatter about the glass's.", "atoms_in_the_cell": {"In": 18, "O": 61, "Sn": 17}, "structure": {"method": "A learned potential's quench, last relaxed in r²SCAN+rVV10 by our DFT code.", "cubic_cell_side_angstrom": 10.715, "positions_angstrom": {"In": [[6.49, 1.13, 8.09], [2.61, 3.61, 1.09], [7.96, 3.9, 9.44], [7.89, 1.44, 1.26], [4.43, 6.02, 3.43], [1.15, 6.65, 2.44], [5.24, 8.96, 2.38], [10.5, 1.78, 3.48], [6.62, 6.64, 8.36], [10.26, 10.66, 6.23], [4.63, 2.03, 3.1], [1.98, 4.14, 4.79], [8.34, 7.15, 0.97], [1.64, 2.59, 8.37], [8.39, 4.84, 3.52], [2.65, 9.69, 7.66], [5.35, 9.26, 6.24], [5.99, 4.34, 6.12]], "O": [[2.45, 5.1, 2.89], [3.02, 1.04, 7.84], [5.47, 10.06, 8.35], [4.94, 6.77, 1.52], [5.06, 4.09, 2.65], [6.77, 2.96, 0.25], [5.07, 5.52, 7.59], [9.15, 1.03, 4.92], [6.98, 7.91, 6.77], [1.95, 2.01, 10.3], [8.47, 7.74, 3.13], [8.82, 10.21, 7.75], [7.48, 5.48, 1.81], [7.8, 4.88, 7.49], [7.89, 3.46, 5.2], [10.37, 8.21, 1.55], [3.48, 10.41, 5.69], [1.12, 4.7, 0.06], [1.49, 6.0, 5.97], [10.71, 4.12, 8.03], [4.76, 10.09, 0.51], [7.93, 8.0, 9.57], [9.94, 6.81, 7.63], [9.45, 0.22, 2.3], [6.98, 8.82, 1.16], [2.39, 6.22, 8.82], [3.96, 5.16, 5.24], [9.38, 5.27, 10.35], [6.66, 1.2, 2.92], [3.66, 8.02, 6.86], [2.84, 2.23, 4.46], [8.28, 2.28, 8.07], [2.21, 7.45, 0.8], [4.02, 4.74, 10.7], [9.3, 5.95, 5.23], [9.31, 8.81, 5.3], [0.0, 3.42, 5.07], [3.43, 8.08, 3.4], [2.39, 9.75, 9.73], [9.48, 2.39, 10.58], [0.74, 8.02, 4.0], [0.91, 2.84, 2.12], [6.7, 5.48, 10.02], [3.99, 2.06, 1.16], [8.92, 3.02, 2.46], [5.31, 2.69, 7.49], [2.68, 3.63, 6.88], [0.67, 9.0, 7.05], [10.22, 10.05, 10.01], [6.58, 5.79, 4.53], [6.55, 0.3, 6.12], [6.06, 8.69, 4.32], [5.08, 7.73, 9.52], [0.17, 1.23, 7.77], [5.43, 2.52, 4.98], [10.16, 5.46, 2.4], [4.17, 10.69, 3.08], [7.5, 0.39, 10.05], [0.18, 7.63, 9.8], [0.73, 10.61, 4.28], [1.86, 10.26, 1.66]], "Sn": [[9.6, 8.59, 8.6], [0.07, 7.36, 5.83], [2.58, 9.85, 3.86], [6.26, 9.36, 10.08], [9.42, 4.2, 6.44], [3.28, 6.03, 6.98], [3.72, 6.69, 10.5], [0.98, 9.04, 0.28], [10.22, 3.92, 1.08], [9.84, 9.23, 3.25], [3.12, 0.5, 0.31], [9.42, 0.96, 9.14], [5.87, 4.64, 0.92], [0.37, 5.74, 9.2], [3.83, 1.93, 6.25], [7.58, 7.52, 4.91], [7.25, 1.53, 4.77]]}}, "density": {"method": "The volume that VASP's r²SCAN+rVV10 gave after the learned potential's quench.", "known_error": "It was 4% from the measured density (root mean square) in 45 oxide glasses and dense films.", "g_per_cm3": 6.83}, "thermal_conductivity": {"method": "Calculated by the harmonic theory of Allen and Feldman, in r²SCAN+rVV10 without spin, by our plane-wave PAW DFT code. That relaxed the cell's atoms again at its volume, to 0.003 eV/Å, and found its force constants by perturbation theory, at 500 eV and Γ. They were interpolated to 4×4×4 wavevectors, with the long-ranged forces of the Born charges. A mode's diffusivity sums its couplings to the others by the heat flux, and we gave that sum's delta function a Gaussian's standard deviation of 1.1 meV, which is four spacings of the lower half of the modes. The modes have Bose–Einstein statistics, and the structure is frozen at every temperature. Anharmonicity, the long free paths of sound waves, any electrons' heat and a film's interfaces are left out.", "known_error": "It usually reads low, and it failed its check on films. For about 55 bulk oxide glasses at room temperature, it gave a median 0.8 of the measured value, and 0.65 to 1.1 for eight in ten. About a quarter of those were measured as diffusivities, which we multiplied by our own heat capacities. For 19 oxide and nitride films the median was 0.8 too, but that range was 0.5 to 1.6, and it predicted the changes between one laboratory's films no better than assuming none. In–Zn and In–Ga–Zn oxides read 0.45 to 0.75, and no oxide of Hf or Zr could be checked. Other temperatures are nearly unchecked, and the cold values can be much lower still, as Si₃N₄'s was at 100 K.", "at_300_k_w_per_m_k": 0.784, "along_x_y_and_z_at_300_k_w_per_m_k": [0.794, 0.765, 0.791], "by_temperature_w_per_m_k": {"100 K": 0.433, "150 K": 0.572, "200 K": 0.669, "250 K": 0.736, "300 K": 0.784, "400 K": 0.841, "500 K": 0.872, "600 K": 0.891}}, "dielectric_response": {"method": "Perturbation theory in r²SCAN+rVV10 by our DFT code, on a shifted 2×2×2 mesh, with the ions' part from the harmonic modes at Γ. One soft mode can dominate that part in a cell.", "known_error": "These weren't themselves checked against measurements. In 356 oxide cells both constants were a median 2% above those of a method in VASP, whose static constant erred by about 25% against measured oxides. That one was 1.6 to 1.8 times too high for five of nine films with much La or Zr, and only 0.4 to 0.6 of the four highest measured constants, those of Nb₂O₅, SrTa₂O₆, LaLuO₃ and a bismuth borate.", "electronic_dielectric_constant": 4.42, "static_dielectric_constant": 15.7, "mean_born_charges_e": {"In": 3.37, "O": -2.13, "Sn": 4.06}}, "run_times": ["r²SCAN+rVV10 relaxation, perturbation theory with a field and Allen–Feldman sums in our DFT code (96 atoms): 581 s on 16 vCPUs (AMD EPYC)."]}